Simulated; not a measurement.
{"title": "Selective deposition: MoCl₅ [molybdenum pentachloride] on a layer of the inhibitor SiMe₃(NMe₂) [(dimethylamino)trimethylsilane] on bare Ir(111)", "layer": {"each_molecule_binds_by": "SiMe₃(NMe₂) → SiC₅H₁₄N* + ½ H₂", "molecules_in_the_full_cell": 3, "molecules_per_nm2": 1.9, "note": "The layer is taken as given here, whether or not it would form and last at a process's temperature."}, "notation": "A star marks what is bound to the surface, and an inhibitor's group is written as its formula in square brackets.", "series": [{"series": "Selective deposition: MoCl₅ [molybdenum pentachloride] on a layer of SiMe₃(NMe₂) [(dimethylamino)trimethylsilane] on each surface", "what_changes": "the surface"}, {"series": "Selective deposition: each precursor on a layer of SiMe₃(NMe₂) [(dimethylamino)trimethylsilane] on bare Ir(111)", "what_changes": "the precursor"}, {"series": "Selective deposition: MoCl₅ [molybdenum pentachloride] on a layer of each inhibitor on bare Ir(111)", "what_changes": "the inhibitor"}], "method": {"slab": "The slab was cut from the bulk crystal, with 4 atomic layers. The lowest 2 are held at the bulk's places. Its pattern was then repeated in a wider cell. Learned potentials proposed the layer's packing. For this record DFT relaxed all but the 50 held atoms of the slab's 163 (Ir₁₀₀Si₃C₁₅H₄₂N₃), in a periodic cell of 13.55 by 13.55 Å at 120° (1.59 nm²) that is 27.5 Å high. Those atoms and that height are the full layer's.", "dft": "Plane-wave PAW DFT, with a cutoff of 570 eV (around which the plane waves fade out), a 2×2 mesh of k-points shifted from Γ by 0.5 and 0.5 of a step, Gaussian smearing of 0.2 eV and a dipole correction. Each gas is one molecule in a box, at the same cutoff. Structures were converged on r²SCAN+rVV10's own forces, to 0.05 eV/Å, or at worst 0.1, unless a doubt says otherwise, by our optimiser, in which a learned potential only chooses the next point. Each energy is then a single point with a search for lower electronic states, magnetic ones included. The values in optB88-vdW and rev-vdW-DF2 are such single points on r²SCAN+rVV10's structures, and not those methods' own minima or saddles.", "search": "The structures were proposed by the potential PET-MAD (PET-MAD-S 1.6, learned from r²SCAN without spin), with D3(BJ) added. For binding, the whole precursor was dropped on the layer from up to 32 starts, and the lowest were briefly annealed with the layer. A reaction's own start counts as bound too, unless the potential's way in to it has a hump that would hinder it. A lower start behind such a hump is noted, or listed as a reaction if it binds by over 1.8 eV. Each search's energies count from the lowest, in DFT, of a few forms of the layer alone, among them any lower one that it had itself made. These reactions were searched, unless a note says otherwise: the sort that is fastest on the clean face and up to two others, at the roomiest places that the layer leaves, and the likeliest of a few sorts of attack on the inhibitor. For each, the precursor was lowered into the layer from up to 32 starts, held with its bonds half made, and annealed. The lowest structures were climbed to saddles, or scanned along those bonds. Where the top was low, the precursor was also drawn back out by stages, to look for a higher point on its way in. DFT then converged the best path's top and its products, but didn't follow the path between them. A saddle has a negative curvature in DFT along the reacting bonds, and may have soft unstable motions besides. Where none was reached, the top is a structure that springs held, without the springs' energy, which can lie above or below the true saddle. Where the way in has a top too, the values are for the one whose free energy at 500 K is estimated to be higher, and each rate takes whichever is higher by its own method and temperature. A second learned potential also annealed some of the best structures, and its structure is used where DFT found that clearly lower. A lower pose or path, or another reaction altogether, may exist.", "states": "All of these are r²SCAN+rVV10's, unless a key names another method. An atom's number is its place in the cell, and a bonded neighbour is any atom within about 1.3 times the sum of the covalent radii, which at a saddle can be a mere contact. Energies count from the surface before the step, with any arriving gas far away. Atoms' moments are Hirshfeld's. The dipole is the whole cell's, and is positive where its positive end is on top. The room above a site is the mean distance to the inhibitors' nearest heavy atom from points 1.5, 3 and 4.5 Å above it, each counted up to 6 Å. Positions are those of the precursor and the atoms that hold it, with the vacuum along +z.", "rates": "Rates are by transition-state theory, from each named method's energies on r²SCAN+rVV10's structures, with a value for each temperature. The spread is the range of the methods' logarithms. rev-vdW-DF2 and optB88-vdW are close kin, so their agreement shows little. Gases are ideal, with their translation, rigid rotation, symmetry number and spin. Vibrations from the clean face are r²SCAN+rVV10's harmonic ones for the same sort of state without the inhibitor, so they leave out any entropy that crowding takes. Estimated vibrations come from a rule of ours, which turns a gas's rigid motions into soft vibrations and is fitted to calculated ones, so their prefactors are only typical ones. On 919 calculated states, most of them outside that fit, it misses the free energy's thermal part by 12% on average (about 13-fold in a rate at 280 °C), and by far more with bulky ligands, so it's shifted to match a like calculated state where there is one. Every site is taken to cover 0.2 nm², to match the calculated one, to ignore its neighbours and to trap each molecule that strikes it while it's empty. Desorption follows from that by detailed balance. “At once” marks a constant over kT/h, about 10¹³ s⁻¹, where this theory fails and no spread is given. A reaction's rate is how fast an unreacted site is converted for good, if that were its only reaction. A product can fall back until its by-product leaves, or until a further step uses it up, which is assumed to take a second. Only the time that a site spends unreacted is counted, unless a reaction's note says otherwise, so a rate can exceed that step's. The rate includes the wait for a molecule, so it can't exceed the collisions, and methods that all reach that limit may still differ on the barrier. Tunnelling, other conformers and a weakly bound molecule's free gliding are left out, so the spread isn't the whole error. These are single steps on an ideal face, and not rates of growth."}, "known_errors": ["This method's transition states missed our check against measurements: r²SCAN+rVV10 put 18 of 19, mostly of small molecules on silicon and metals, lower against the gas than experiments do, and was off by 0.38 eV on average (76% of their mean size, or 3.7 decades in a rate at 250 °C), and rev-vdW-DF2 by 0.30 eV (59%). A second check judged r²SCAN+rVV10's mean errors by pass marks that we fixed beforehand. Its measurements are mostly of small molecules, and its desorptions mostly of weakly bound ones, near 200 K. The 55 free-energy barriers to desorption from metals were 22% off, mostly too high, which passes, but is no better than guessing one value for all (rev-vdW-DF2 was 30% off, mostly too low, and misses). Without Au and Ag r²SCAN+rVV10's error is 32%, which would miss. The 31 on bare oxides and graphite were 18% off, which passes (rev-vdW-DF2 was 29% off, and misses). The 20 prefactors of desorption were 1.5 decades off, mostly too high, which only just passes, but is no better than guessing one value for all. The 16 free-energy barriers to a first reaction on metals were 26% off, mostly too low, which misses (rev-vdW-DF2 was 26% off, mostly too low, and misses). The 14 free-energy barriers to a layer's decomposition on metals were 51% off, mostly too high, which misses, and is no better than guessing one value for all (rev-vdW-DF2 was 50% off, and misses). The worst was four times too high, in a perfect layer that left its fragments no free site, and 3 more layers gave no value. The 10 chances that a precursor reacts at a collision were 4.2 decades off, too high in 8, which misses, and is no better than guessing one value for all (rev-vdW-DF2 was 4.0 decades off, too high in 8, and misses). About half of those references are our estimates from the dose that saturates a face, whereas the calculation is for its best site. The 12 chances that H₂ or CH₄ reacts at a collision with a metal were 1.6 decades off, too high in 12, which passes (rev-vdW-DF2 was 1.0 decades off, too high in 10, and passes). The 43 full layers' densities were 27% off, which misses. On metals the outcome was right for 42 of 43 molecules that react on heating, and 18 of 27 that leave whole, which misses. Another 5 of its slowest cases hadn't ended. No rate was checked for a precursor of Mo, Ru or Hf, on a native oxide, or for any precursor on a layer.", "The layer is one packing in a small periodic cell, on an ideal slab, and a missing molecule repeats in every cell. A real layer has a range of gaps, and boundaries and dirt, and can spread aside to make room. A co-reactant can also change it, as by hydrolysing a silane's remaining ligands. So these numbers don't say whether a real film grows. No barrier in a layer has been checked against a measurement.", "Forty cases on layers were searched again, from another seed and with twice the effort. In r²SCAN+rVV10, 76 bound states moved by 0.06 eV on average (5% of the binding), and three were lower by 0.2 to 0.9 eV. 126 reactions' tops moved by 0.15 eV (13% of their mean distance from the gas's level): 12 were lower by 0.2 to 1.3 eV, and 14 higher by 0.2 to 1.0. So the fastest rate at 250 °C moved over a hundredfold on 17 of 75 faces. Both searches share their potentials and their rules for sites, and can miss the same path.", "Outside the rates, energies are electronic ones, extrapolated to no smearing, with no zero-point, thermal or entropy terms and no spin–orbit coupling. They hold for this slab and coverage, and the slab's size wasn't varied for this case.", "These are calculated steps on ideal slabs, and no forecast of whether or where a film grows, even where the methods agree. A rule that we built on such steps called 22 of 50 published cases of selective deposition rightly (44%), where always saying “no selectivity” gets 25."], "on_the_full_layer": {"the_layer_alone": {"room_above_the_roomiest_site_Å": 2.9, "work_function_eV": 3.51, "dipole_e_Å": 1.88}, "binding": {"doubts": ["Some of these results are doubtful; see the notes after them."], "value": {"quantity": "adsorption energy of the whole precursor, which is negative where it binds", "eV": {"r²SCAN+rVV10": -1.84, "optB88-vdW": -1.61, "rev-vdW-DF2": -1.34}, "agreement": "The slab's 3 methods with dispersion agree on the sign, and span 0.50 eV, or 27% of r²SCAN+rVV10's value."}, "held_by": "the charge that it has traded with the surface, with no bond or hydrogen bond, going by distances", "shortest_distances_Å": {"its Cl to the face's Ir": 3.36}, "height_of_its_Mo_above_the_undisturbed_layer's_highest_heavy_atom_Å": 0.3, "bader_charge_of_the_bound_molecule_e": -0.87, "notes_on_the_results": {"doubts": ["The whole precursor binds more strongly once it has entered between the inhibitors, which is listed as a reaction.", "The bound precursor is partly or wholly an ion, with no bond to the face or the layer. Such ions repel, so this binding holds only for about one to a cell, and doesn't show that they would fill the sites. No hybrid checked that transfer of charge, which semilocal functionals tend to overstate."]}}, "reactions": [{"sort": "scission of its Mo–Cl bond", "equation": "MoCl₅ → MoCl₄* + Cl*"}, {"sort": "an attack at the N that anchors the inhibitor, with a ligand going to the face's Ir", "equation": "[C₅H₁₄NSi]* + MoCl₅ → Cl* + [C₅H₁₄NSi]MoCl₄*", "outcome": "Its products didn't keep their bonds as DFT relaxed them."}, {"sort": "the whole precursor's entry between the inhibitors, to bind there", "equation": "MoCl₅ → MoCl₅*, between the inhibitors"}], "rates": {"celsius": [250, 400, 550], "gas_pressure_Pa": 10, "log10_collisions_with_a_site_per_second": [4.1, 4.1, 4.0], "the_whole_molecule": {"vibrations": "estimated", "entropy_of_adsorption_J_per_mol_K_at_400_C_and_1_bar": -172, "desorption": {"log10_prefactor_per_second_at_400_C": 16.8, "arrhenius_activation_energy_eV_at_400_C": {"r²SCAN+rVV10": 1.69, "rev-vdW-DF2": 1.19, "optB88-vdW": 1.46}, "log10_rate_constant_per_second": {"r²SCAN+rVV10": [0.5, 4.2, 6.5], "rev-vdW-DF2": [5.3, 7.9, 9.5], "optB88-vdW": [2.7, 5.9, 7.9], "spread": [4.8, 3.7, 3.0]}}, "log10_share_of_sites_taken_if_it_did_not_react": {"r²SCAN+rVV10": [0.0, -0.3, -2.4], "rev-vdW-DF2": [-1.2, -3.8, -5.5], "optB88-vdW": [0.0, -1.8, -3.8], "spread": [1.2, 3.5, 3.1]}}, "reactions": [{"equation": "MoCl₅ → MoCl₄* + Cl*"}, {"equation": "MoCl₅ → MoCl₅*, between the inhibitors"}]}}, "on_the_layer_with_one_molecule_missing": {"the_layer_alone": {"room_above_the_roomiest_site_Å": 5.9, "work_function_eV": 3.91, "dipole_e_Å": 1.53}, "binding": {"value": {"quantity": "adsorption energy of the whole precursor, which is negative where it binds", "eV": {"r²SCAN+rVV10": -4.37, "optB88-vdW": -3.67, "rev-vdW-DF2": -3.69}, "agreement": "The slab's 3 methods with dispersion agree on the sign, and span 0.70 eV, or 16% of r²SCAN+rVV10's value."}, "held_by": "bonding of its Mo to the face's Ir and bonding of its Cl to the face's Ir", "shortest_distances_Å": {"its Cl to the face's Ir": 2.41, "its Mo to the face's Ir": 2.53}, "height_of_its_Mo_above_the_undisturbed_layer's_highest_heavy_atom_Å": -2.7, "bader_charge_of_the_bound_molecule_e": -0.83}, "reactions": [{"sort": "scission of its Mo–Cl bond", "equation": "MoCl₅ → MoCl₄* + Cl*", "outcome": "DFT converged a saddle, which in the learned potential leads from the whole precursor to the products. On the way in between the inhibitors, the potential found no hump that lay above both its own top of the reaction and a level 1.1 eV under the gas.", "values": [{"quantity": "energy of the saddle, from the layer and the gas apart", "eV": {"r²SCAN+rVV10": -4.14, "optB88-vdW": -3.41, "rev-vdW-DF2": -3.42}, "agreement": "The slab's 3 methods with dispersion agree on the sign, and span 0.73 eV, or 18% of r²SCAN+rVV10's value."}, {"quantity": "barrier, from the bound precursor to the saddle", "eV": {"r²SCAN+rVV10": 0.22, "optB88-vdW": 0.26, "rev-vdW-DF2": 0.27}, "agreement": "The slab's 3 methods with dispersion span 0.05 eV, or 23% of r²SCAN+rVV10's value."}, {"quantity": "that top less the same reaction's on the clean face, each from its own reactants apart, in its own cell and at its own best site, which needn't be the same one", "eV": {"r²SCAN+rVV10": -0.13, "optB88-vdW": -0.22, "rev-vdW-DF2": -0.12}, "agreement": "The slab's 3 methods with dispersion agree on the sign, and span 0.10 eV, or 77% of r²SCAN+rVV10's value."}, {"quantity": "reaction energy with all the products on the surface, from the layer and the gas apart", "eV": {"r²SCAN+rVV10": -4.53, "optB88-vdW": -3.73, "rev-vdW-DF2": -3.73}, "agreement": "The slab's 3 methods with dispersion agree on the sign, and span 0.80 eV, or 18% of r²SCAN+rVV10's value."}], "states": [{"state": "the reaction's top", "energy_eV": -4.14, "lengths_Å": {"Mo143–Cl145": 3.02, "Mo143–Ir82": 2.41, "Cl145–Ir87": 2.52}, "height_of_its_Mo_above_the_undisturbed_layer's_highest_heavy_atom_Å": -2.7, "bonded_neighbours_Å": {"Ir87": "Cl145 2.52, 9 Ir at 2.66 to 2.76", "Mo143": "Cl144 2.34, Cl146 2.37, Cl147 2.41, Cl148 2.52, Ir82 2.41, Ir100 2.87, Ir86 2.99", "Cl145": "Ir83 2.51, Ir87 2.52"}, "bader_charges_e": {"Ir82": -0.22, "Ir87": 0.05, "Mo143": 1.61, "Cl145": -0.45}, "moments_muB": {"cell": 1.07, "Ir82": -0.06, "Ir87": 0.01, "Mo143": 1.04, "Cl145": 0.0}, "work_function_eV": 4.4, "dipole_e_Å": 1.1}, {"state": "the products on the surface", "energy_eV": -4.53, "lengths_Å": {"Mo143–Cl145": 4.03, "Mo143–Ir82": 2.31, "Cl145–Ir87": 2.59}, "height_of_its_Mo_above_the_undisturbed_layer's_highest_heavy_atom_Å": -2.6, "bonded_neighbours_Å": {"Ir82": "Mo143 2.31, 9 Ir at 2.67 to 2.83", "Ir87": "Cl145 2.59, 9 Ir at 2.62 to 2.78", "Mo143": "Ir82 2.31, Ir100 2.93, Cl144 2.31, Cl146 2.39, Cl147 2.44, Cl148 2.46", "Cl145": "Ir88 2.43, Ir87 2.59, Ir83 2.60"}, "bader_charges_e": {"Ir82": -0.27, "Ir87": 0.04, "Mo143": 1.59, "Cl145": -0.41}, "moments_muB": {"cell": 1.09, "Ir82": -0.08, "Ir87": 0.0, "Mo143": 1.01, "Cl145": 0.0}, "work_function_eV": 4.25, "dipole_e_Å": 1.23}], "positions_Å": {"the reaction's top": "Ir82 -2.74 11.00 12.58; Ir83 -1.38 13.30 12.60; Ir86 -1.31 8.58 12.69; Ir87 0.02 10.97 12.58; Ir99 -5.46 10.98 12.63; Ir100 -4.09 8.56 12.71; Mo143 -2.83 10.06 14.80; Cl144 -2.65 10.75 17.03; Cl145 -0.64 12.14 14.71; Cl146 -4.09 8.08 15.11; Cl147 -0.90 8.66 15.09; Cl148 -5.10 11.15 15.01"}}], "not_searched": ["No further reaction was searched, since in the learned potential the precursor reacts freely with the face itself."], "note_on_the_rates": "The bound precursor hardly leaves at these temperatures, so its metal is taken up however slowly it then reacts.", "rates": {"celsius": [250, 400, 550], "gas_pressure_Pa": 10, "log10_collisions_with_a_site_per_second": [4.1, 4.1, 4.0], "the_whole_molecule": {"vibrations": "estimated", "entropy_of_adsorption_J_per_mol_K_at_400_C_and_1_bar": -214, "desorption": {"log10_prefactor_per_second_at_400_C": 19.1, "arrhenius_activation_energy_eV_at_400_C": {"r²SCAN+rVV10": 4.28, "rev-vdW-DF2": 3.61, "optB88-vdW": 3.59}, "log10_rate_constant_per_second": {"r²SCAN+rVV10": [-22.2, -13.0, -7.2], "rev-vdW-DF2": [-15.7, -7.9, -3.0], "optB88-vdW": [-15.5, -7.8, -2.9], "spread": [6.7, 5.2, 4.3]}}, "log10_share_of_sites_taken_if_it_did_not_react": {"r²SCAN+rVV10": [0.0, 0.0, 0.0], "rev-vdW-DF2": [0.0, 0.0, 0.0], "optB88-vdW": [0.0, 0.0, 0.0], "spread": [0.0, 0.0, 0.0]}}, "reactions": [{"equation": "MoCl₅ → MoCl₄* + Cl*", "note": "By r²SCAN+rVV10 at 250 °C its product mostly falls back, so its rate rests on the assumed further step, and would be higher if that is quicker, as when its parts move apart on the metal or one of them desorbs.", "vibrations": "from the clean face and estimated", "over_its_transition_state_from_the_bound_molecule": {"log10_prefactor_per_second_at_400_C": 13.2, "arrhenius_activation_energy_eV_at_400_C": {"r²SCAN+rVV10": 0.28, "rev-vdW-DF2": 0.33, "optB88-vdW": 0.32}, "log10_rate_constant_per_second": {"r²SCAN+rVV10": [10.5, 11.1, 11.5], "rev-vdW-DF2": [10.1, 10.8, 11.2], "optB88-vdW": [10.1, 10.8, 11.2], "spread": [0.4, 0.3, 0.3]}}, "log10_reverse_rate_constant_per_second": {"r²SCAN+rVV10": [8.7, 9.5, 10.0], "rev-vdW-DF2": [9.4, 10.1, 10.5], "optB88-vdW": [9.3, 10.0, 10.4], "spread": [0.7, 0.6, 0.5]}, "log10_rate_of_first_reaching_its_product_per_site_per_second": {"r²SCAN+rVV10": [4.1, 4.1, 4.0], "rev-vdW-DF2": [4.1, 4.1, 4.0], "optB88-vdW": [4.1, 4.1, 4.0], "spread": [0.0, 0.0, 0.0]}, "log10_rate_per_site_per_second": {"r²SCAN+rVV10": [1.8, 1.6, 1.5], "rev-vdW-DF2": [0.7, 0.7, 0.7], "optB88-vdW": [0.8, 0.8, 0.8], "spread": [1.1, 0.9, 0.8]}}]}}, "run_times": ["annealing of the layer with the learned potential PET-MAD and D3(BJ), 2 runs (142 to 163 atoms): 230 to 664 s each on 16 vCPUs (AMD EPYC, Intel Xeon).", "search for the precursor's poses on the layer with the learned potential PET-MAD and D3(BJ), 2 runs (148 to 169 atoms): 714 to 934 s each on 16 vCPUs (AMD EPYC, Intel Xeon).", "search for the precursor's reaction in the layer with the learned potential PET-MAD and D3(BJ), 3 runs (148 to 169 atoms): 2,303 to 3,827 s each on 16 vCPUs (AMD EPYC, Intel Xeon).", "r²SCAN+rVV10 relaxation of a molecule in the DFT code, with the learned potential PET-MAD choosing the steps (6 atoms): 93 s on 8 vCPUs (AMD EPYC).", "r²SCAN+rVV10 single point of a molecule in the DFT code, with a search for lower electronic states (6 atoms): 97 s on 8 vCPUs (AMD EPYC).", "r²SCAN+rVV10 relaxation, with the learned potential PET-MAD choosing the steps, 8 runs (148 to 169 atoms): 669 to 2,025 s each on 32 vCPUs (AMD EPYC, Intel Xeon).", "anneals by molecular dynamics, and relaxations with a learned potential, and not DFT, 4 runs (148 to 169 atoms): 113 to 189 s each on one shared H100.", "r²SCAN+rVV10 single point, with a search for lower electronic states, 8 runs (148 to 169 atoms): 501 to 1,719 s each on 32 vCPUs (AMD EPYC, Intel Xeon).", "r²SCAN+rVV10 relaxation, with the learned potential PET-MAD choosing the steps, 2 runs (142 to 163 atoms): 133 to 227 s each on 16 vCPUs (AMD EPYC, Intel Xeon).", "r²SCAN+rVV10 single point, with a search for lower electronic states, 2 runs (142 to 163 atoms): 4,630 to 5,657 s each on 16 vCPUs (Intel Xeon).", "r²SCAN+rVV10 held relaxation, with the learned potential PET-MAD choosing the steps (169 atoms): 951 s on 32 vCPUs (AMD EPYC).", "r²SCAN+rVV10 search for a saddle in the DFT code, with the learned potential PET-MAD choosing the steps, 2 runs (148 to 169 atoms): 1,002 to 2,636 s each on 32 vCPUs (AMD EPYC, Intel Xeon).", "rev-vdW-DF2 single point, with a search for lower electronic states, 2 runs (142 to 163 atoms): 1,422 to 3,149 s each on 16 vCPUs (Intel Xeon).", "optB88-vdW single point, with a search for lower electronic states, 2 runs (142 to 163 atoms): 3,111 to 3,298 s each on 16 vCPUs (Intel Xeon).", "rev-vdW-DF2 single point of a molecule in the DFT code, with a search for lower electronic states (6 atoms): 44 s on 8 vCPUs (AMD EPYC).", "optB88-vdW single point of a molecule in the DFT code, with a search for lower electronic states (6 atoms): 38 s on 8 vCPUs (AMD EPYC).", "rev-vdW-DF2 single point, with a search for lower electronic states, 8 runs (148 to 169 atoms): 363 to 1,611 s each on 32 vCPUs (AMD EPYC, Intel Xeon).", "optB88-vdW single point, with a search for lower electronic states, 8 runs (148 to 169 atoms): 293 to 630 s each on 32 vCPUs (AMD EPYC, Intel Xeon)."]}